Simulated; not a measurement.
{"formula": "MnB4", "space_group": "Immm", "property": "core-level shift in X-ray photoemission", "of": {"line": "B 1s", "reference": "ZrB₂, in space group 191"}, "method": {"name": "r²SCAN without spin–orbit coupling, with a core electron lifted to the Fermi level on one atom in a supercell of 80 atoms, and the valence electrons relaxed (ΔSCF). Our own script subtracts the reference crystal's result", "program": "VASP 6.6.1", "known_error": "Our only tests on magnets were ten lines of Fe, Co, Ni, NiO, Co₃Sn₂S₂, CuBi₂O₄ and VN (to which r²SCAN gives moments), of which divalent Cu's lay 1.5 eV below the measured one, and the others from 0.7 below to 0.4 above, while in ionic oxides without moments most lines were about 1 eV too high."}, "notes": ["The spins were started in the crystal's antiferromagnetic order. The reference, ZrB₂, is calculated with no moments allowed, so any shift includes what the moments themselves do.", "A positive shift is a higher binding energy than the reference's. The initial-state part is from the level's depth in the ground state, and the screening part is positive where the hole is screened less well than in the reference. Satellites, vibrations and surfaces are left out.", "The level's depth is from the crystal's own cell, and the screening part from two runs of the supercell with the same settings, with the hole and without. There the hole's atom is a species of its own, and the others may have softer PAW files.", "The reference was calculated at its measured structure.", "The remaining notes are on the crystal's structure and ground state.", "A real form can lie above another if it is made at high pressure or temperature. DFT can also misrank two forms, as r²SCAN puts rutile above anatase, and hcp Co above bcc.", "r²SCAN can give a metal moments that are too large, or that the real one lacks, and can choose the wrong order."], "caution": "The crystal's structure or ground state is in some doubt; see the notes after the results.", "values": {"binding_energy_from_the_fermi_level_eV": 188.12, "binding_energy_shift_eV": 0.22, "initial_state_part_eV": 0.21, "screening_part_eV": 0.01, "counted_from": "the Fermi level", "reference_counted_from": "the Fermi level"}, "structure": {"cell": {"a": 2.947, "b": 4.62, "c": 5.348}, "sites": [["Mn", "2a", 0, 0, 0], ["B", "8l", 0, 0.2029, 0.3408]], "relaxed_in": "r²SCAN", "starting_structure": "a calculated one from the Materials Project"}, "ground_state": {"method": "r²SCAN", "program": "our DFT code", "energy_above_hull_meV_per_atom": 12, "magnetic_order": "antiferromagnetic"}, "notes_on_the_results": {"notes": ["The remaining notes are on the crystal's structure and ground state.", "The crystal lies 12 meV per atom above another structure of this formula, one from the Materials Project in space group Pnnm."]}, "run_times": {"this_property": ["VASP, r²SCAN ground state with its core levels, 2 runs: 29 s (3 atoms, 8,379 k-points) and 2.3 min (10 atoms, 1,232 k-points, spin-polarised) on 16 vCPUs (AMD EPYC).", "VASP, r²SCAN ΔSCF core-level binding energy from a ground state and a core-hole run, 2 runs: 12 min (81 atoms, 48 k-points) and 23 min (80 atoms, 45 k-points, spin-polarised) on 16 vCPUs (AMD EPYC).", "Together these used 10 vCPU-hours.", "Its runs, timed or not, include those on its reference."]}}